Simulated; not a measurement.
{"formula": "C16H12Cl2O2", "space_group": "P-1", "property": "Bader charges", "method": {"name": "r²SCAN+rVV10, with Bader's analysis of the density", "program": "our DFT code", "known_error": "In our tests on over 100 crystals, our DFT code's and VASP's mean charges of an element differed by 0.01 e in the median, and by about 0.3 e at most, in perchlorates, where our DFT code's match a calculation with all the electrons."}, "notes": ["Sites are numbered by element in the order of the structure's list, and are given only where an element's atoms differ by 0.05 e or more.", "A Bader charge is not an oxidation state: in a salt it's usually smaller, and in an alloy it also counts how the atoms share the space.", "Our own script averages the atoms' charges, and gives any maximum of the density on a bond between two like atoms of a non-metal or metalloid to those atoms.", "The remaining notes are on the crystal's structure and ground state.", "In a crystal of molecules, the gap in r²SCAN+rVV10 was typically 35 to 45% narrower than by G₀W₀ in our tests."], "structure": {"cell": {"a": 7.096, "b": 9.871, "c": 9.87, "alpha": 85.98, "beta": 73.95, "gamma": 69.32}, "sites": [["C", "2i", 0.0754, 0.254, 0.2356], ["C", "2i", 0.0766, 0.2216, 0.6218], ["C", "2i", 0.0815, 0.2537, 0.0782], ["C", "2i", 0.1019, 0.993, 0.3067], ["C", "2i", 0.1167, 0.9691, 0.6518], ["C", "2i", 0.1406, 0.7413, 0.3409], ["C", "2i", 0.1458, 0.7307, 0.884], ["C", "2i", 0.1705, 0.7087, 0.726], ["C", "2i", 0.1901, 0.3299, 0.9643], ["C", "2i", 0.2036, 0.1029, 0.2721], ["C", "2i", 0.2045, 0.0773, 0.6167], ["C", "2i", 0.2294, 0.8477, 0.305], ["C", "2i", 0.2443, 0.816, 0.9435], ["C", "2i", 0.2584, 0.1676, 0.9599], ["C", "2i", 0.2573, 0.8155, 0.6348], ["C", "2i", 0.3022, 0.6557, 0.9635], ["H", "2i", 0.103, 0.3902, 0.8917], ["H", "2i", 0.1466, 0.3047, 0.5947], ["H", "2i", 0.1448, 0.888, 0.0332], ["H", "2i", 0.2213, 0.1155, 0.883], ["H", "2i", 0.2409, 0.6292, 0.3413], ["H", "2i", 0.2429, 0.6177, 0.0667], ["H", "2i", 0.291, 0.3781, 0.9909], ["H", "2i", 0.3727, 0.0479, 0.5865], ["H", "2i", 0.3601, 0.8531, 0.8708], ["H", "2i", 0.3975, 0.8208, 0.277], ["H", "2i", 0.4058, 0.108, 0.9832], ["H", "2i", 0.4541, 0.5862, 0.9023], ["O", "2i", 0.3888, 0.0722, 0.2613], ["O", "2i", 0.4338, 0.7788, 0.5581], ["Cl", "2i", 0.1641, 0.3827, 0.29], ["Cl", "2i", 0.3212, 0.5298, 0.6593]], "relaxed_in": "r²SCAN+rVV10", "starting_structure": "a measured one from the Crystallography Open Database"}, "values": {"mean_charges_e": {"C": 0.12, "H": 0.08, "O": -1.16, "Cl": -0.23}, "charges_of_unlike_sites_e": {"C1": 0.12, "C2": -0.03, "C3": -0.02, "C4": -0.05, "C5": -0.05, "C6": -0.04, "C7": -0.01, "C8": 0.12, "C9": -0.06, "C10": 1.05, "C11": -0.01, "C12": -0.02, "C13": -0.09, "C14": -0.07, "C15": 1.07, "C16": -0.07, "H1": 0.07, "H2": 0.1, "H3": 0.05, "H4": 0.06, "H5": 0.08, "H6": 0.05, "H7": 0.07, "H8": 0.12, "H9": 0.1, "H10": 0.11, "H11": 0.06, "H12": 0.06}, "mean_basin_volumes_Å3": {"C": 9.1, "H": 6.1, "O": 16.7, "Cl": 28.5}}, "ground_state": {"method": "r²SCAN+rVV10", "program": "our DFT code", "energy_above_hull_meV_per_atom": 299, "magnetic_order": "none"}, "notes_on_the_results": {"notes": ["The remaining notes are on the crystal's structure and ground state.", "Its volume ends 6% smaller than in the measured structure from which it began. The calculation leaves out thermal and zero-point expansion."]}, "run_times": {"this_property": ["Our DFT code, r²SCAN+rVV10 single point with Bader charges (64 atoms, 80 k-points): 54 s on 16 vCPUs (Intel Xeon)."]}}